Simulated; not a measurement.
{"formula": "NiSc2B4O10", "space_group": "P2_1/c", "property": "relaxed structure and formation energy", "method": {"name": "r²SCAN+U (U = 2.4 eV on Ni)", "program": "dft", "known_error": "On oxides and halides with a U in our tests, it missed measured formation enthalpies by 0.03 eV per atom and volumes by 1% on average. Its competing phases and elements may have used any of our builds. Put on one zero, their energies agreed within 0.13 meV per atom in nine of ten, but about one magnetic run in fifty ended in another state."}, "notes": ["A learned potential took the relaxation's first steps, and DFT finished it. No distortion of lower symmetry was looked for, except any that an order of spins or orbitals brings, so the crystal may be unstable against one.", "The hull is built from a list of measured and predicted phases of these elements, in the same method. Most of those were relaxed by a learned potential and then loosely by DFT, which in a few left the potential's cell as it was.", "The energies of the metals with a U, and of O₂, F₂ and Cl₂, each have a shift that is fitted to measured formation enthalpies.", "A label such as B1 counts that element's sites, in the structure's order.", "Our list of phases has no other structure of this formula, so none was compared.", "In our tests on oxides of divalent Mn or Ni, the gap in r²SCAN with a U was mostly too narrow, by up to 1.8 eV.", "r²SCAN+U can choose the wrong magnetic order, or give one to a crystal that really has none."], "caution": "Some of these results are doubtful; see the notes after them.", "values": {"formation_energy_eV_per_atom": -2.927, "energy_above_hull_meV_per_atom": 0, "band_gap_eV": 3.8, "gap_is_direct": false, "least_direct_gap_eV": 4.18, "density_g_per_cm3": 4.14, "volume_Å3_per_atom": 8.3, "magnetic_order": "ferromagnetic", "kind_of_order_is_decided_in_this_method": false, "net_moment_μB_per_formula_unit": 2.0, "dimensions_of_bonding": 3, "is_polar": false, "nearest_neighbours_Å": {"B–O": 1.41, "Ni–O": 1.97, "Sc–O": 2.06}, "neighbours": {"Ni": "6 O (2 at 1.97, 2 at 2.04 and 2 at 2.13 Å) [NiO₆ octahedron, angles 69 to 111°]", "Sc": "8 O at 2.06 to 2.57 Å [distorted ScO₈ square antiprism]", "B1 and B2": "4 O at 1.41 to 1.51 Å", "O1": "1 B at 1.41 Å, 1 Ni at 1.97 Å (B–O–Ni 117°) and 2 Sc at 2.22 and 2.38 Å", "O2": "1 B at 1.43 Å and 2 Sc at 2.06 and 2.09 Å", "O3 and O5": "2 B at 1.50 to 1.51 Å (120 to 125° apart), 1 Ni at 2.04 to 2.13 Å and 1 Sc at 2.26 Å", "O4": "2 B at 1.48 Å (116° apart) and 2 Sc at 2.30 and 2.57 Å"}, "shortest_distances_of_other_pairs_Å": {"Ni–Sc": 3.18, "Sc–Sc": 3.23}, "lowest_mixture_of_other_formulas": [{"formula": "Sc3B5O12", "space_group": "Pmna", "share_of_atoms": 0.784, "formation_energy_eV_per_atom": -3.193, "structure_is_from": "the Materials Project"}, {"formula": "Ni3(BO3)2", "space_group": "Pnnm", "share_of_atoms": 0.216, "formation_energy_eV_per_atom": -1.901, "structure_is_from": "the Materials Project"}], "energy_above_that_mixture_meV_per_atom": -12}, "structure": {"cell": {"a": 4.402, "b": 7.004, "c": 9.156, "beta": 90.37}, "sites": [["Ni", "2a", 0, 0, 0], ["Sc", "4e", 0.0013, 0.0944, 0.3392], ["B", "4e", 0.462, 0.5935, 0.6681], ["B", "4e", 0.472, 0.2293, 0.58], ["O", "4e", 0.217, 0.0939, 0.8261], ["O", "4e", 0.2391, 0.1009, 0.5331], ["O", "4e", 0.317, 0.0986, 0.1451], ["O", "4e", 0.3185, 0.6616, 0.8041], ["O", "4e", 0.3325, 0.7121, 0.5459]], "relaxed_in": "r²SCAN+U (U = 2.4 eV on Ni)", "before_relaxation": {"source": "a guess, made by putting other elements into another crystal's structure, and relaxing or resizing it with learned potentials", "space_group": "P2_1/c", "cell": {"a": 4.405, "b": 7.01, "c": 9.155, "beta": 90.36}, "sites": [["Ni", "2a", 0, 0, 0], ["Sc", "4e", 0.0007, 0.0951, 0.3388], ["B", "4e", 0.4619, 0.5926, 0.6679], ["B", "4e", 0.4725, 0.2288, 0.5799], ["O", "4e", 0.2172, 0.0933, 0.8263], ["O", "4e", 0.2401, 0.1005, 0.533], ["O", "4e", 0.3171, 0.099, 0.1448], ["O", "4e", 0.3183, 0.6612, 0.804], ["O", "4e", 0.3316, 0.711, 0.5457]]}}, "notes_on_the_results": {"notes": ["Another state ties with parallel spins, which are shown by convention.", "The lowest orders that were compared lie within 1 meV per magnetic atom of each other, so in this method the crystal would order only below about 10 K, if at all, unless other pairs of spins couple more strongly.", "Through its 6 O, Ni shares edges with 4 Sc and 2 B, and corners with 6 B. Through its 8 O, Sc shares edges with 2 Ni, 3 Sc and 2 B, and corners with 8 B. Through its 4 O, B1 shares edges with 1 Ni and 2 Sc, and corners with 1 Ni, 2 Sc and 3 B (B–O–B 116 to 125°). Through its 4 O, B2 shares corners with 2 Ni, 6 Sc and 3 B (B–O–B 116 to 125°).", "The formation energy is relative to Ni's fitted energy, hcp Sc (ferromagnetic in r²SCAN, unlike the real metal; the moments lower that metal by about 40 meV per Sc atom), α-rhombohedral B and O₂'s fitted energy.", "The relaxed crystal is itself among the listed phases, one built by analogy with a form of Ho₂NiB₄O₁₀.", "The magnetic order is undecided, since the lowest states are too close to rank with confidence.", "The gap depends on the order: in r²SCAN+U and on the same k-points, another state, with opposed spins and no net moment, has a gap that is 0.13 eV wider.", "Occupations of the d shells' natural orbitals, out of 1 for each spin, with U = 2.4 eV on Ni: Ni, majority 1.00 × 4, 0.99 and minority 1.00, 0.99 × 2, 0.17, 0.14.", "The band gap runs from the top of the valence bands at the zone-boundary point k = (0.5, 0, 0) in the majority spin to the bottom of the conduction bands at Γ in the other. The least direct gap within one spin lies at a point near k = (0, 0.13, 0). Here k is in the reciprocal axes of the conventional cell."]}, "run_times": {"relaxation_and_ground_state": ["The learned potential PET-OMat, first guess at the structure, which DFT may not use (34 atoms): 10 s on 4 vCPUs (Intel Xeon).", "r²SCAN+U single point, 13 runs (spin-polarised): from 5 s (34 atoms, 30 k-points, light settings) to 45 s (34 atoms, 144 k-points) on 16 vCPUs (AMD EPYC), summing to 3.7 min.", "r²SCAN+U single point, 2 runs (34 atoms, 24 k-points, light settings): 11 s and 19 s (spin-polarised) on 4 vCPUs (AMD EPYC).", "r²SCAN+U relaxation (34 atoms, 36 k-points, spin-polarised, 5 steps): 18 s on 16 vCPUs (AMD EPYC).", "r²SCAN+U single point with band energies, 2 runs (34 atoms, 144 k-points, spin-polarised): 35 s (bands at 37 k-points) and 40 s (bands at 95 k-points) on 16 vCPUs (AMD EPYC).", "Together these used 87 vCPU-minutes."]}}